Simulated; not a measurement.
{"material": "amorphous Be₂La₂O₅ on GaN", "family": "amorphous insulators on GaN and silicon carbide", "design": {"channel": "GaN", "host": "Be", "guest": "La", "share": 0.5, "nitrogen": 0}, "what": "one periodic stack of amorphous Be₂La₂O₅ and GaN(0001), with two interfaces", "formula": "Be26Ga120La26H18N120O74", "method": "Quenched from the melt with the learned potential PET-MAD, and partly relaxed in r²SCAN with the channel's inner planes held. The barriers use this stack's line-up, HSE06 edges for the channel, and dielectric-dependent PBE0 edges for the vibrating glass. The channel is two mirrored halves, whose backs are capped with hydrogen and face each other across a gap.", "check_against_measurements": {"summary": "Barriers for holes were compared with 18 photoemission values from three groups, mostly of simple oxides on GaN. A change of insulator within one group's values was 0.63 eV off, against 1.03 eV for predicting no change, but among the metal oxides alone it was hardly better than predicting no change. Barriers for electrons failed the same check (1.6 eV off, no better than no change), and oxynitrides, the interface's own dipole and the other properties are unchecked.", "properties": {"barrier for holes": {"bar": "missed, with an error in a change of 0.63 eV, where 0.5 was allowed and predicting no change gives 1.03", "least_change_taken_as_resolved": "0.65 eV"}}, "failed": {"barrier for electrons": "an error in a change of 1.63 eV, against a bar of 0.50 and 1.60 for predicting no change"}}, "known_limit": "Against 12 measured cases on GaN and SiC, ten of this method's conduction edges were within about 0.8 eV, as often high as low. MgO's was about 3 eV too low, and that of an oxide of Al and Ti 1.5 eV too high. So a change in the barrier for electrons between insulators was no better than predicting none.", "caveats": ["By our own rule, a cell is partly crystallised if its cations' strongest Bragg peak is over half a perfect crystal's. Glassy ones have 0.15 to 0.4 of it, and some lie between.", "The hybrid's gaps of these glasses can miss those of real films by about 2 eV either way. Silica's is 9.9 eV against a measured 8.9 (Afanas'ev and Stesmans, 2000), and MgO's barriers on GaN are 2.3 eV for holes and 0.1 for electrons, against a measured 1.2 and 2.8 (Supardan and colleagues, 2019)."], "against_photoemission": "This very pair wasn't compared. In the check's La₂O₃ on GaN, the barrier for holes is 0.97 eV below one group's measured value. This design may miss by another amount.", "quench_ps": 13.8, "partly_crystallised": false, "strongest_bragg_peak_of_the_cations": 0.125, "barriers_ev": {"electrons": 1.812, "holes": 0.932}, "r2scan_gap_at_one_k_point_ev": 2.397, "largest_force_left_ev_angstrom": 0.039, "structure_from_learned_potential": {"lattice_angstrom": [[9.567, 5.524, 0.0], [-9.567, 5.524, 0.0], [0.0, 0.0, 45.827]], "sites_fractional": [["Ga", 0.9997, 0.4982, 0.6137], ["Ga", 0.1649, 0.8301, 0.6109], ["Ga", 0.012, 0.0024, 0.6106], ["Ga", 0.1705, 0.3359, 0.6153], ["Ga", 0.329, 0.6694, 0.6099], ["Ga", 0.3336, 0.163, 0.6134], ["Ga", 0.5011, 0.4972, 0.6103], ["Ga", 0.6587, 0.8276, 0.6106], ["Ga", 0.4945, 0.9949, 0.6113], ["Ga", 0.6639, 0.3306, 0.6103], ["Ga", 0.8342, 0.6686, 0.6137], ["Ga", 0.8371, 0.1656, 0.6145], ["N", 0.1594, 0.6621, 0.5973], ["N", 0.3318, 0.9981, 0.5973], ["N", 0.1729, 0.1734, 0.5983], ["N", 0.3346, 0.5025, 0.5988], ["N", 0.4975, 0.8326, 0.5963], ["N", 0.4975, 0.3282, 0.5976], ["N", 0.6683, 0.6658, 0.5983], ["N", 0.8353, 0.996, 0.5998], ["N", 0.6668, 0.1632, 0.5997], ["N", 0.8326, 0.4993, 0.5988], ["N", 0.9984, 0.8296, 0.5976], ["N", 0.0024, 0.3334, 0.5998], ["Ga", 0.165, 0.6658, 0.5551], ["Ga", 0.3332, 0.0002, 0.5553], ["Ga", 0.1683, 0.1687, 0.5558], ["Ga", 0.3327, 0.4996, 0.5559], ["Ga", 0.4997, 0.8334, 0.5545], ["Ga", 0.4991, 0.3319, 0.5552], ["Ga", 0.6677, 0.6667, 0.5555], ["Ga", 0.8339, 0.9999, 0.5562], ["Ga", 0.6671, 0.1659, 0.556], ["Ga", 0.8342, 0.5007, 0.556], ["Ga", 0.9994, 0.8323, 0.5553], ["Ga", 0.0008, 0.3337, 0.5566], ["N", 0.0, 0.5, 0.5416], ["N", 0.1667, 0.8333, 0.5416], ["N", 0.0, 0.0, 0.5416], ["N", 0.1667, 0.3333, 0.5416], ["N", 0.3333, 0.6667, 0.5416], ["N", 0.3333, 0.1667, 0.5416], ["N", 0.5, 0.5, 0.5416], ["N", 0.6667, 0.8333, 0.5416], ["N", 0.5, 0.0, 0.5416], ["N", 0.6667, 0.3333, 0.5416], ["N", 0.8333, 0.6667, 0.5416], ["N", 0.8333, 0.1667, 0.5416], ["Ga", 0.0, 0.5, 0.4989], ["Ga", 0.1667, 0.8333, 0.4989], ["Ga", 0.0, 0.0, 0.4989], ["Ga", 0.1667, 0.3333, 0.4989], ["Ga", 0.3333, 0.6667, 0.4989], ["Ga", 0.3333, 0.1667, 0.4989], ["Ga", 0.5, 0.5, 0.4989], ["Ga", 0.6667, 0.8333, 0.4989], ["Ga", 0.5, 0.0, 0.4989], ["Ga", 0.6667, 0.3333, 0.4989], ["Ga", 0.8333, 0.6667, 0.4989], ["Ga", 0.8333, 0.1667, 0.4989], ["N", 0.1667, 0.6667, 0.4849], ["N", 0.3333, 1.0, 0.4849], ["N", 0.1667, 0.1667, 0.4849], ["N", 0.3333, 0.5, 0.4849], ["N", 0.5, 0.8333, 0.4849], ["N", 0.5, 0.3333, 0.4849], ["N", 0.6667, 0.6667, 0.4849], ["N", 0.8333, 1.0, 0.4849], ["N", 0.6667, 0.1667, 0.4849], ["N", 0.8333, 0.5, 0.4849], ["N", 0.0, 0.8333, 0.4849], ["N", 1.0, 0.3333, 0.4849], ["Ga", 0.1667, 0.6667, 0.4422], ["Ga", 0.3333, 1.0, 0.4422], ["Ga", 0.1667, 0.1667, 0.4422], ["Ga", 0.3333, 0.5, 0.4422], ["Ga", 0.5, 0.8333, 0.4422], ["Ga", 0.5, 0.3333, 0.4422], ["Ga", 0.6667, 0.6667, 0.4422], ["Ga", 0.8333, 1.0, 0.4422], ["Ga", 0.6667, 0.1667, 0.4422], ["Ga", 0.8333, 0.5, 0.4422], ["Ga", 0.0, 0.8333, 0.4422], ["Ga", 1.0, 0.3333, 0.4422], ["N", 0.0, 0.5, 0.4283], ["N", 0.1667, 0.8333, 0.4283], ["N", 0.0, 0.0, 0.4283], ["N", 0.1667, 0.3333, 0.4283], ["N", 0.3333, 0.6667, 0.4283], ["N", 0.3333, 0.1667, 0.4283], ["N", 0.5, 0.5, 0.4283], ["N", 0.6667, 0.8333, 0.4283], ["N", 0.5, 0.0, 0.4283], ["N", 0.6667, 0.3333, 0.4283], ["N", 0.8333, 0.6667, 0.4283], ["N", 0.8333, 0.1667, 0.4283], ["Ga", 0.0, 0.5, 0.3856], ["Ga", 0.1667, 0.8333, 0.3856], ["Ga", 0.0, 0.0, 0.3856], ["Ga", 0.1667, 0.3333, 0.3856], ["Ga", 0.3333, 0.6667, 0.3856], ["Ga", 0.3333, 0.1667, 0.3856], ["Ga", 0.5, 0.5, 0.3856], ["Ga", 0.6667, 0.8333, 0.3856], ["Ga", 0.5, 0.0, 0.3856], ["Ga", 0.6667, 0.3333, 0.3856], ["Ga", 0.8333, 0.6667, 0.3856], ["Ga", 0.8333, 0.1667, 0.3856], ["N", 0.1667, 0.6667, 0.3716], ["N", 0.3333, 1.0, 0.3716], ["N", 0.1667, 0.1667, 0.3716], ["N", 0.3333, 0.5, 0.3716], ["N", 0.5, 0.8333, 0.3716], ["N", 0.5, 0.3333, 0.3716], ["N", 0.6667, 0.6667, 0.3716], ["N", 0.8333, 1.0, 0.3716], ["N", 0.6667, 0.1667, 0.3716], ["N", 0.8333, 0.5, 0.3716], ["N", 0.0, 0.8333, 0.3716], ["N", 1.0, 0.3333, 0.3716], ["H", 0.3333, 1.0, 0.3493], ["H", 0.1667, 0.1667, 0.3493], ["H", 0.3333, 0.5, 0.3493], ["H", 0.5, 0.8333, 0.3493], ["H", 0.6667, 0.6667, 0.3493], ["H", 0.6667, 0.1667, 0.3493], ["H", 0.8333, 0.5, 0.3493], ["H", 0.0, 0.8333, 0.3493], ["H", 1.0, 0.3333, 0.3493], ["Ga", 0.0023, 0.4976, 0.0023], ["Ga", 0.161, 0.8254, 1.0], ["Ga", 0.0036, 0.0082, 0.999], ["Ga", 0.1715, 0.3334, 0.0004], ["Ga", 0.3361, 0.6673, 0.9991], ["Ga", 0.3416, 0.1666, 0.0004], ["Ga", 0.5023, 0.5014, 0.999], ["Ga", 0.6705, 0.834, 0.0004], ["Ga", 0.5021, 0.9988, 1.0], ["Ga", 0.6724, 0.3325, 0.0001], ["Ga", 0.828, 0.6574, 0.9993], ["Ga", 0.8377, 0.1719, 0.0006], ["N", 0.1704, 0.6649, 0.0143], ["N", 0.3309, 0.9934, 0.0133], ["N", 0.1736, 0.1666, 0.0137], ["N", 0.336, 0.5009, 0.0136], ["N", 0.5021, 0.8332, 0.0137], ["N", 0.5065, 0.3373, 0.0134], ["N", 0.6675, 0.6664, 0.0142], ["N", 0.8349, 0.0026, 0.0134], ["N", 0.6682, 0.1651, 0.0144], ["N", 0.8353, 0.4981, 0.0149], ["N", 0.996, 0.8335, 0.0118], ["N", 0.005, 0.3326, 0.0152], ["Ga", 0.1679, 0.6666, 0.0569], ["Ga", 0.333, 0.9989, 0.0564], ["Ga", 0.1676, 0.1666, 0.0565], ["Ga", 0.3339, 0.5003, 0.0564], ["Ga", 0.5002, 0.8333, 0.0565], ["Ga", 0.5012, 0.3346, 0.0564], ["Ga", 0.6667, 0.6664, 0.0566], ["Ga", 0.8335, 0.0002, 0.0565], ["Ga", 0.6669, 0.1665, 0.0568], ["Ga", 0.8332, 0.4998, 0.0571], ["Ga", 0.9991, 0.8334, 0.0558], ["Ga", 0.0008, 0.3331, 0.0573], ["N", 0.0, 0.5, 0.0706], ["N", 0.1667, 0.8333, 0.0706], ["N", 0.0, 0.0, 0.0706], ["N", 0.1667, 0.3333, 0.0706], ["N", 0.3333, 0.6667, 0.0706], ["N", 0.3333, 0.1667, 0.0706], ["N", 0.5, 0.5, 0.0706], ["N", 0.6667, 0.8333, 0.0706], ["N", 0.5, 0.0, 0.0706], ["N", 0.6667, 0.3333, 0.0706], ["N", 0.8333, 0.6667, 0.0706], ["N", 0.8333, 0.1667, 0.0706], ["Ga", 0.0, 0.5, 0.1133], ["Ga", 0.1667, 0.8333, 0.1133], ["Ga", 0.0, 0.0, 0.1133], ["Ga", 0.1667, 0.3333, 0.1133], ["Ga", 0.3333, 0.6667, 0.1133], ["Ga", 0.3333, 0.1667, 0.1133], ["Ga", 0.5, 0.5, 0.1133], ["Ga", 0.6667, 0.8333, 0.1133], ["Ga", 0.5, 0.0, 0.1133], ["Ga", 0.6667, 0.3333, 0.1133], ["Ga", 0.8333, 0.6667, 0.1133], ["Ga", 0.8333, 0.1667, 0.1133], ["N", 0.1667, 0.6667, 0.1273], ["N", 0.3333, 1.0, 0.1273], ["N", 0.1667, 0.1667, 0.1273], ["N", 0.3333, 0.5, 0.1273], ["N", 0.5, 0.8333, 0.1273], ["N", 0.5, 0.3333, 0.1273], ["N", 0.6667, 0.6667, 0.1273], ["N", 0.8333, 1.0, 0.1273], ["N", 0.6667, 0.1667, 0.1273], ["N", 0.8333, 0.5, 0.1273], ["N", 0.0, 0.8333, 0.1273], ["N", 1.0, 0.3333, 0.1273], ["Ga", 0.1667, 0.6667, 0.17], ["Ga", 0.3333, 1.0, 0.17], ["Ga", 0.1667, 0.1667, 0.17], ["Ga", 0.3333, 0.5, 0.17], ["Ga", 0.5, 0.8333, 0.17], ["Ga", 0.5, 0.3333, 0.17], ["Ga", 0.6667, 0.6667, 0.17], ["Ga", 0.8333, 1.0, 0.17], ["Ga", 0.6667, 0.1667, 0.17], ["Ga", 0.8333, 0.5, 0.17], ["Ga", 0.0, 0.8333, 0.17], ["Ga", 1.0, 0.3333, 0.17], ["N", 0.0, 0.5, 0.184], ["N", 0.1667, 0.8333, 0.184], ["N", 0.0, 0.0, 0.184], ["N", 0.1667, 0.3333, 0.184], ["N", 0.3333, 0.6667, 0.184], ["N", 0.3333, 0.1667, 0.184], ["N", 0.5, 0.5, 0.184], ["N", 0.6667, 0.8333, 0.184], ["N", 0.5, 0.0, 0.184], ["N", 0.6667, 0.3333, 0.184], ["N", 0.8333, 0.6667, 0.184], ["N", 0.8333, 0.1667, 0.184], ["Ga", 0.0, 0.5, 0.2267], ["Ga", 0.1667, 0.8333, 0.2267], ["Ga", 0.0, 0.0, 0.2267], ["Ga", 0.1667, 0.3333, 0.2267], ["Ga", 0.3333, 0.6667, 0.2267], ["Ga", 0.3333, 0.1667, 0.2267], ["Ga", 0.5, 0.5, 0.2267], ["Ga", 0.6667, 0.8333, 0.2267], ["Ga", 0.5, 0.0, 0.2267], ["Ga", 0.6667, 0.3333, 0.2267], ["Ga", 0.8333, 0.6667, 0.2267], ["Ga", 0.8333, 0.1667, 0.2267], ["N", 0.1667, 0.6667, 0.2407], ["N", 0.3333, 1.0, 0.2407], ["N", 0.1667, 0.1667, 0.2407], ["N", 0.3333, 0.5, 0.2407], ["N", 0.5, 0.8333, 0.2407], ["N", 0.5, 0.3333, 0.2407], ["N", 0.6667, 0.6667, 0.2407], ["N", 0.8333, 1.0, 0.2407], ["N", 0.6667, 0.1667, 0.2407], ["N", 0.8333, 0.5, 0.2407], ["N", 0.0, 0.8333, 0.2407], ["N", 1.0, 0.3333, 0.2407], ["H", 0.3333, 1.0, 0.2629], ["H", 0.1667, 0.1667, 0.2629], ["H", 0.3333, 0.5, 0.2629], ["H", 0.5, 0.8333, 0.2629], ["H", 0.6667, 0.6667, 0.2629], ["H", 0.6667, 0.1667, 0.2629], ["H", 0.8333, 0.5, 0.2629], ["H", 0.0, 0.8333, 0.2629], ["H", 1.0, 0.3333, 0.2629], ["La", 0.3981, 0.5859, 0.6766], ["O", 0.7548, 0.8885, 0.8372], ["Be", 0.0068, 0.1959, 0.9488], ["O", 0.7932, 0.1477, 0.8818], ["Be", 0.5773, 0.9134, 0.6645], ["O", 0.8362, 0.554, 0.8033], ["O", 0.5147, 0.7008, 0.7207], ["Be", 0.8989, 0.5445, 0.7717], ["O", 0.7942, 0.8986, 0.9022], ["O", 0.0718, 0.6064, 0.7776], ["O", 0.4178, 0.0512, 0.7281], ["O", 0.2522, 0.4382, 0.7145], ["La", 0.9094, 0.8207, 0.9332], ["Be", 0.9276, 0.2858, 0.896], ["La", 0.6215, 0.7202, 0.8727], ["La", 0.5585, 0.1118, 0.8686], ["Be", 0.9134, 0.6859, 0.8729], ["O", 0.0208, 0.2163, 0.9137], ["Be", 0.8585, 0.351, 0.9476], ["O", 0.7222, 0.2563, 0.829], ["O", 0.2126, 0.2193, 0.8016], ["O", 0.3599, 0.5268, 0.7703], ["La", 0.6285, 0.4483, 0.9265], ["O", 0.6218, 0.8139, 0.6507], ["O", 0.1611, 0.3161, 0.9602], ["La", 0.9937, 0.3274, 0.6904], ["O", 0.1833, 0.8437, 0.651], ["La", 0.9474, 0.062, 0.8668], ["O", 0.3864, 0.1737, 0.9612], ["O", 0.8262, 0.8284, 0.7177], ["O", 0.1351, 0.9365, 0.9125], ["La", 0.2604, 0.2341, 0.692], ["Be", 0.5708, 0.411, 0.666], ["La", 0.5766, 0.1578, 0.6893], ["La", 0.2773, 0.7116, 0.8563], ["O", 0.5034, 0.4821, 0.6502], ["O", 0.4911, 0.9229, 0.8296], ["O", 0.6538, 0.8135, 0.9594], ["Be", 0.2381, 0.4823, 0.7917], ["O", 0.6833, 0.3082, 0.9593], ["Be", 0.5108, 0.6758, 0.9566], ["O", 0.847, 0.1551, 0.6539], ["O", 0.4497, 0.2266, 0.8427], ["Be", 0.2717, 0.931, 0.717], ["O", 0.7979, 0.6198, 0.9597], ["O", 0.9745, 0.5901, 0.8664], ["O", 0.5323, 0.3721, 0.6979], ["O", 0.2536, 0.2442, 0.7456], ["O", 0.2299, 0.5207, 0.8226], ["O", 0.5129, 0.018, 0.9594], ["La", 0.6992, 0.0129, 0.9276], ["La", 0.2576, 0.022, 0.8217], ["O", 0.1887, 0.3554, 0.6555], ["Be", 0.1858, 0.9828, 0.6623], ["O", 0.8551, 0.9765, 0.7739], ["O", 0.998, 0.0422, 0.9587], ["O", 0.9604, 0.49, 0.6548], ["Be", 0.4801, 0.1102, 0.7582], ["Be", 0.3048, 0.2248, 0.7748], ["O", 0.7766, 0.2611, 0.7162], ["O", 0.1587, 0.8262, 0.7412], ["O", 0.3755, 0.6008, 0.8782], ["O", 0.8585, 0.599, 0.7424], ["Be", 0.8244, 0.4976, 0.6533], ["Be", 0.0715, 0.6297, 0.9465], ["La", 0.9623, 0.432, 0.8275], ["O", 0.3338, 0.1358, 0.6533], ["La", 0.7319, 0.058, 0.8081], ["Be", 0.2448, 0.3863, 0.7471], ["O", 0.8368, 0.6436, 0.6549], ["Be", 0.1392, 0.9417, 0.8776], ["O", 0.0094, 0.1275, 0.7061], ["Be", 0.7588, 0.2588, 0.7493], ["Be", 0.524, 0.165, 0.9491], ["O", 0.29, 0.8063, 0.6978], ["Be", 0.9973, 0.5096, 0.8935], ["La", 0.6586, 0.5866, 0.7286], ["O", 0.638, 0.6486, 0.7754], ["O", 0.8671, 0.2061, 0.9598], ["La", 0.6745, 0.9191, 0.7389], ["O", 0.1304, 0.6333, 0.9148], ["O", 0.3068, 0.6874, 0.6493], ["O", 0.3666, 0.6744, 0.9579], ["O", 0.8743, 0.3798, 0.9136], ["O", 0.4152, 0.178, 0.7793], ["O", 0.1737, 0.977, 0.698], ["O", 0.9914, 0.4886, 0.962], ["Be", 0.0846, 0.2457, 0.7973], ["O", 0.0564, 0.0002, 0.6495], ["O", 0.7816, 0.6369, 0.8943], ["La", 0.2952, 0.6937, 0.7416], ["O", 0.0559, 0.4142, 0.8772], ["La", 0.2326, 0.4822, 0.9214], ["O", 0.6726, 0.3636, 0.6516], ["O", 0.1801, 0.1116, 0.8687], ["O", 0.2679, 0.9167, 0.8671], ["O", 0.5006, 0.5299, 0.9582], ["La", 0.3178, 0.8854, 0.9252], ["La", 0.8354, 0.7671, 0.8071], ["O", 0.8659, 0.3763, 0.7688], ["O", 0.6432, 0.9779, 0.6934], ["La", 0.038, 0.9832, 0.7445], ["O", 0.6301, 0.1265, 0.7645], ["O", 0.129, 0.7766, 0.9605], ["O", 0.2914, 0.8454, 0.7912], ["O", 0.5055, 0.8009, 0.7797], ["O", 0.5042, 0.1677, 0.9145], ["O", 0.4992, 0.8919, 0.8966], ["La", 0.8568, 0.9517, 0.6737], ["Be", 0.3088, 0.8222, 0.6631], ["La", 0.3371, 0.3761, 0.8524], ["La", 0.0214, 0.6864, 0.7005], ["Be", 0.0246, 0.4598, 0.7584], ["Be", 0.5047, 0.6558, 0.7778], ["O", 0.9705, 0.2078, 0.8202], ["O", 0.0639, 0.8707, 0.7894], ["La", 0.2393, 0.1731, 0.9242], ["La", 0.6097, 0.37, 0.8093], ["Be", 0.1388, 0.7829, 0.7761], ["O", 0.4763, 0.9606, 0.6518], ["Be", 0.428, 0.8561, 0.7999], ["O", 0.5645, 0.5337, 0.8384], ["O", 0.1109, 0.3672, 0.7721], ["O", 0.3888, 0.384, 0.9029], ["O", 0.9864, 0.8407, 0.8607], ["O", 0.0672, 0.5226, 0.7248]]}, "structure_after_r2scan": {"lattice_angstrom": [[9.567, 5.524, 0.0], [-9.567, 5.524, 0.0], [0.0, 0.0, 45.827]], "sites_fractional": [["Ga", 0.9988, 0.499, 0.6138], ["Ga", 0.1637, 0.8312, 0.611], ["Ga", 0.0105, 0.0031, 0.6103], ["Ga", 0.1696, 0.3365, 0.6154], ["Ga", 0.3281, 0.6705, 0.6103], ["Ga", 0.3323, 0.1637, 0.6135], ["Ga", 0.4999, 0.4987, 0.6105], ["Ga", 0.658, 0.8291, 0.6106], ["Ga", 0.4934, 0.996, 0.611], ["Ga", 0.6627, 0.332, 0.6104], ["Ga", 0.8336, 0.67, 0.6136], ["Ga", 0.8355, 0.1673, 0.6144], ["N", 0.1589, 0.6632, 0.5974], ["N", 0.3306, 0.999, 0.5972], ["N", 0.1722, 0.1742, 0.5982], ["N", 0.3336, 0.5036, 0.5989], ["N", 0.4964, 0.8335, 0.5962], ["N", 0.4965, 0.3297, 0.5977], ["N", 0.6676, 0.6668, 0.5983], ["N", 0.8345, 0.9977, 0.5997], ["N", 0.6656, 0.1649, 0.5995], ["N", 0.8319, 0.5003, 0.5987], ["N", 0.9977, 0.8304, 0.5975], ["N", 0.0017, 0.3344, 0.5997], ["Ga", 0.1649, 0.6659, 0.5553], ["Ga", 0.333, 0.0004, 0.5553], ["Ga", 0.1685, 0.169, 0.5559], ["Ga", 0.3325, 0.4999, 0.556], ["Ga", 0.4994, 0.8334, 0.5546], ["Ga", 0.4988, 0.332, 0.5553], ["Ga", 0.6676, 0.6668, 0.5556], ["Ga", 0.8338, 0.0002, 0.5563], ["Ga", 0.6669, 0.1662, 0.5561], ["Ga", 0.8341, 0.5009, 0.556], ["Ga", 0.9993, 0.8323, 0.5553], ["Ga", 0.0009, 0.3339, 0.5567], ["N", 0.0, 0.5, 0.5416], ["N", 0.1667, 0.8333, 0.5416], ["N", 0.0, 0.0, 0.5416], ["N", 0.1667, 0.3333, 0.5416], ["N", 0.3333, 0.6667, 0.5416], ["N", 0.3333, 0.1667, 0.5416], ["N", 0.5, 0.5, 0.5416], ["N", 0.6667, 0.8333, 0.5416], ["N", 0.5, 0.0, 0.5416], ["N", 0.6667, 0.3333, 0.5416], ["N", 0.8333, 0.6667, 0.5416], ["N", 0.8333, 0.1667, 0.5416], ["Ga", 0.0, 0.5, 0.4989], ["Ga", 0.1667, 0.8333, 0.4989], ["Ga", 0.0, 0.0, 0.4989], ["Ga", 0.1667, 0.3333, 0.4989], ["Ga", 0.3333, 0.6667, 0.4989], ["Ga", 0.3333, 0.1667, 0.4989], ["Ga", 0.5, 0.5, 0.4989], ["Ga", 0.6667, 0.8333, 0.4989], ["Ga", 0.5, 0.0, 0.4989], ["Ga", 0.6667, 0.3333, 0.4989], ["Ga", 0.8333, 0.6667, 0.4989], ["Ga", 0.8333, 0.1667, 0.4989], ["N", 0.1667, 0.6667, 0.4849], ["N", 0.3333, 1.0, 0.4849], ["N", 0.1667, 0.1667, 0.4849], ["N", 0.3333, 0.5, 0.4849], ["N", 0.5, 0.8333, 0.4849], ["N", 0.5, 0.3333, 0.4849], ["N", 0.6667, 0.6667, 0.4849], ["N", 0.8333, 1.0, 0.4849], ["N", 0.6667, 0.1667, 0.4849], ["N", 0.8333, 0.5, 0.4849], ["N", 0.0, 0.8333, 0.4849], ["N", 1.0, 0.3333, 0.4849], ["Ga", 0.1667, 0.6667, 0.4422], ["Ga", 0.3333, 1.0, 0.4422], ["Ga", 0.1667, 0.1667, 0.4422], ["Ga", 0.3333, 0.5, 0.4422], ["Ga", 0.5, 0.8333, 0.4422], ["Ga", 0.5, 0.3333, 0.4422], ["Ga", 0.6667, 0.6667, 0.4422], ["Ga", 0.8333, 1.0, 0.4422], ["Ga", 0.6667, 0.1667, 0.4422], ["Ga", 0.8333, 0.5, 0.4422], ["Ga", 0.0, 0.8333, 0.4422], ["Ga", 1.0, 0.3333, 0.4422], ["N", 0.0, 0.5, 0.4283], ["N", 0.1667, 0.8333, 0.4283], ["N", 0.0, 0.0, 0.4283], ["N", 0.1667, 0.3333, 0.4283], ["N", 0.3333, 0.6667, 0.4283], ["N", 0.3333, 0.1667, 0.4283], ["N", 0.5, 0.5, 0.4283], ["N", 0.6667, 0.8333, 0.4283], ["N", 0.5, 0.0, 0.4283], ["N", 0.6667, 0.3333, 0.4283], ["N", 0.8333, 0.6667, 0.4283], ["N", 0.8333, 0.1667, 0.4283], ["Ga", 0.0, 0.5, 0.3856], ["Ga", 0.1667, 0.8333, 0.3856], ["Ga", 0.0, 0.0, 0.3856], ["Ga", 0.1667, 0.3333, 0.3856], ["Ga", 0.3333, 0.6667, 0.3856], ["Ga", 0.3333, 0.1667, 0.3856], ["Ga", 0.5, 0.5, 0.3856], ["Ga", 0.6667, 0.8333, 0.3856], ["Ga", 0.5, 0.0, 0.3856], ["Ga", 0.6667, 0.3333, 0.3856], ["Ga", 0.8333, 0.6667, 0.3856], ["Ga", 0.8333, 0.1667, 0.3856], ["N", 0.1667, 0.6667, 0.3716], ["N", 0.3333, 1.0, 0.3716], ["N", 0.1667, 0.1667, 0.3716], ["N", 0.3333, 0.5, 0.3716], ["N", 0.5, 0.8333, 0.3716], ["N", 0.5, 0.3333, 0.3716], ["N", 0.6667, 0.6667, 0.3716], ["N", 0.8333, 1.0, 0.3716], ["N", 0.6667, 0.1667, 0.3716], ["N", 0.8333, 0.5, 0.3716], ["N", 0.0, 0.8333, 0.3716], ["N", 1.0, 0.3333, 0.3716], ["H", 0.3333, 1.0, 0.3493], ["H", 0.1667, 0.1667, 0.3493], ["H", 0.3333, 0.5, 0.3493], ["H", 0.5, 0.8333, 0.3493], ["H", 0.6667, 0.6667, 0.3493], ["H", 0.6667, 0.1667, 0.3493], ["H", 0.8333, 0.5, 0.3493], ["H", 0.0, 0.8333, 0.3493], ["H", 1.0, 0.3333, 0.3493], ["Ga", 0.0018, 0.4989, 0.0024], ["Ga", 0.1603, 0.827, 0.0003], ["Ga", 0.0017, 0.0094, 0.999], ["Ga", 0.1704, 0.3349, 0.0003], ["Ga", 0.335, 0.6679, 0.9993], ["Ga", 0.3398, 0.1671, 0.0005], ["Ga", 0.5016, 0.5023, 0.9992], ["Ga", 0.6691, 0.8347, 0.0005], ["Ga", 0.5006, 0.9999, 0.0001], ["Ga", 0.671, 0.3338, 0.0003], ["Ga", 0.8277, 0.6589, 0.9991], ["Ga", 0.8362, 0.1733, 0.0006], ["N", 0.1697, 0.6659, 0.0145], ["N", 0.3302, 0.9948, 0.0137], ["N", 0.1723, 0.1678, 0.0138], ["N", 0.3352, 0.5016, 0.0138], ["N", 0.5011, 0.8342, 0.0139], ["N", 0.5052, 0.3378, 0.0136], ["N", 0.6673, 0.6675, 0.0144], ["N", 0.8334, 0.0039, 0.0136], ["N", 0.6671, 0.1663, 0.0146], ["N", 0.8347, 0.4993, 0.015], ["N", 0.9951, 0.835, 0.0121], ["N", 0.004, 0.3337, 0.0152], ["Ga", 0.1679, 0.6667, 0.0569], ["Ga", 0.3329, 0.9991, 0.0564], ["Ga", 0.1674, 0.1667, 0.0564], ["Ga", 0.3337, 0.5004, 0.0563], ["Ga", 0.5, 0.8335, 0.0564], ["Ga", 0.5011, 0.3348, 0.0564], ["Ga", 0.6667, 0.6665, 0.0565], ["Ga", 0.8332, 0.0004, 0.0564], ["Ga", 0.6668, 0.1666, 0.0568], ["Ga", 0.833, 0.5, 0.057], ["Ga", 0.9987, 0.8336, 0.0557], ["Ga", 0.0007, 0.3332, 0.0572], ["N", 0.0, 0.5, 0.0706], ["N", 0.1667, 0.8333, 0.0706], ["N", 0.0, 0.0, 0.0706], ["N", 0.1667, 0.3333, 0.0706], ["N", 0.3333, 0.6667, 0.0706], ["N", 0.3333, 0.1667, 0.0706], ["N", 0.5, 0.5, 0.0706], ["N", 0.6667, 0.8333, 0.0706], ["N", 0.5, 0.0, 0.0706], ["N", 0.6667, 0.3333, 0.0706], ["N", 0.8333, 0.6667, 0.0706], ["N", 0.8333, 0.1667, 0.0706], ["Ga", 0.0, 0.5, 0.1133], ["Ga", 0.1667, 0.8333, 0.1133], ["Ga", 0.0, 0.0, 0.1133], ["Ga", 0.1667, 0.3333, 0.1133], ["Ga", 0.3333, 0.6667, 0.1133], ["Ga", 0.3333, 0.1667, 0.1133], ["Ga", 0.5, 0.5, 0.1133], ["Ga", 0.6667, 0.8333, 0.1133], ["Ga", 0.5, 0.0, 0.1133], ["Ga", 0.6667, 0.3333, 0.1133], ["Ga", 0.8333, 0.6667, 0.1133], ["Ga", 0.8333, 0.1667, 0.1133], ["N", 0.1667, 0.6667, 0.1273], ["N", 0.3333, 1.0, 0.1273], ["N", 0.1667, 0.1667, 0.1273], ["N", 0.3333, 0.5, 0.1273], ["N", 0.5, 0.8333, 0.1273], ["N", 0.5, 0.3333, 0.1273], ["N", 0.6667, 0.6667, 0.1273], ["N", 0.8333, 1.0, 0.1273], ["N", 0.6667, 0.1667, 0.1273], ["N", 0.8333, 0.5, 0.1273], ["N", 0.0, 0.8333, 0.1273], ["N", 1.0, 0.3333, 0.1273], ["Ga", 0.1667, 0.6667, 0.17], ["Ga", 0.3333, 1.0, 0.17], ["Ga", 0.1667, 0.1667, 0.17], ["Ga", 0.3333, 0.5, 0.17], ["Ga", 0.5, 0.8333, 0.17], ["Ga", 0.5, 0.3333, 0.17], ["Ga", 0.6667, 0.6667, 0.17], ["Ga", 0.8333, 1.0, 0.17], ["Ga", 0.6667, 0.1667, 0.17], ["Ga", 0.8333, 0.5, 0.17], ["Ga", 0.0, 0.8333, 0.17], ["Ga", 1.0, 0.3333, 0.17], ["N", 0.0, 0.5, 0.184], ["N", 0.1667, 0.8333, 0.184], ["N", 0.0, 0.0, 0.184], ["N", 0.1667, 0.3333, 0.184], ["N", 0.3333, 0.6667, 0.184], ["N", 0.3333, 0.1667, 0.184], ["N", 0.5, 0.5, 0.184], ["N", 0.6667, 0.8333, 0.184], ["N", 0.5, 0.0, 0.184], ["N", 0.6667, 0.3333, 0.184], ["N", 0.8333, 0.6667, 0.184], ["N", 0.8333, 0.1667, 0.184], ["Ga", 0.0, 0.5, 0.2267], ["Ga", 0.1667, 0.8333, 0.2267], ["Ga", 0.0, 0.0, 0.2267], ["Ga", 0.1667, 0.3333, 0.2267], ["Ga", 0.3333, 0.6667, 0.2267], ["Ga", 0.3333, 0.1667, 0.2267], ["Ga", 0.5, 0.5, 0.2267], ["Ga", 0.6667, 0.8333, 0.2267], ["Ga", 0.5, 0.0, 0.2267], ["Ga", 0.6667, 0.3333, 0.2267], ["Ga", 0.8333, 0.6667, 0.2267], ["Ga", 0.8333, 0.1667, 0.2267], ["N", 0.1667, 0.6667, 0.2407], ["N", 0.3333, 1.0, 0.2407], ["N", 0.1667, 0.1667, 0.2407], ["N", 0.3333, 0.5, 0.2407], ["N", 0.5, 0.8333, 0.2407], ["N", 0.5, 0.3333, 0.2407], ["N", 0.6667, 0.6667, 0.2407], ["N", 0.8333, 1.0, 0.2407], ["N", 0.6667, 0.1667, 0.2407], ["N", 0.8333, 0.5, 0.2407], ["N", 0.0, 0.8333, 0.2407], ["N", 1.0, 0.3333, 0.2407], ["H", 0.3333, 1.0, 0.2629], ["H", 0.1667, 0.1667, 0.2629], ["H", 0.3333, 0.5, 0.2629], ["H", 0.5, 0.8333, 0.2629], ["H", 0.6667, 0.6667, 0.2629], ["H", 0.6667, 0.1667, 0.2629], ["H", 0.8333, 0.5, 0.2629], ["H", 0.0, 0.8333, 0.2629], ["H", 1.0, 0.3333, 0.2629], ["La", 0.3986, 0.5914, 0.6773], ["O", 0.749, 0.8963, 0.837], ["Be", 0.0024, 0.1993, 0.9489], ["O", 0.7869, 0.1556, 0.8826], ["Be", 0.5759, 0.9177, 0.664], ["O", 0.8313, 0.5631, 0.8036], ["O", 0.5084, 0.7041, 0.7214], ["Be", 0.8937, 0.5546, 0.7719], ["O", 0.7864, 0.9028, 0.9021], ["O", 0.0651, 0.6132, 0.7775], ["O", 0.412, 0.0643, 0.7271], ["O", 0.2457, 0.444, 0.7145], ["La", 0.9027, 0.8251, 0.9325], ["Be", 0.9219, 0.2926, 0.8964], ["La", 0.618, 0.7234, 0.8719], ["La", 0.553, 0.1201, 0.8682], ["Be", 0.9116, 0.6932, 0.8727], ["O", 0.0157, 0.2218, 0.9141], ["Be", 0.8571, 0.3569, 0.9477], ["O", 0.7175, 0.2654, 0.8292], ["O", 0.2048, 0.2264, 0.8018], ["O", 0.3495, 0.5315, 0.7701], ["La", 0.6286, 0.4507, 0.9259], ["O", 0.6221, 0.8191, 0.6505], ["O", 0.1577, 0.3188, 0.9603], ["La", 0.9934, 0.3352, 0.6905], ["O", 0.1814, 0.8468, 0.651], ["La", 0.9412, 0.0699, 0.8667], ["O", 0.3811, 0.1731, 0.9614], ["O", 0.822, 0.8356, 0.7172], ["O", 0.13, 0.9449, 0.9129], ["La", 0.2587, 0.2377, 0.6923], ["Be", 0.5692, 0.415, 0.6662], ["La", 0.5747, 0.1608, 0.6889], ["La", 0.2785, 0.7232, 0.8566], ["O", 0.5025, 0.4871, 0.6504], ["O", 0.4857, 0.9326, 0.8293], ["O", 0.6505, 0.8155, 0.9597], ["Be", 0.2293, 0.489, 0.7918], ["O", 0.6798, 0.3115, 0.9598], ["Be", 0.5085, 0.6758, 0.9568], ["O", 0.8399, 0.1598, 0.654], ["O", 0.4437, 0.2342, 0.8423], ["Be", 0.2673, 0.9379, 0.7168], ["O", 0.8011, 0.6247, 0.9595], ["O", 0.9764, 0.6002, 0.8664], ["O", 0.5295, 0.3787, 0.6981], ["O", 0.2439, 0.2498, 0.7459], ["O", 0.2228, 0.5285, 0.8227], ["O", 0.5089, 0.0212, 0.9598], ["La", 0.6916, 0.0166, 0.9274], ["La", 0.2517, 0.0283, 0.8217], ["O", 0.1867, 0.3561, 0.6556], ["Be", 0.1823, 0.9856, 0.662], ["O", 0.849, 0.982, 0.7737], ["O", 0.9931, 0.0448, 0.959], ["O", 0.9588, 0.4922, 0.6545], ["Be", 0.473, 0.1203, 0.7576], ["Be", 0.2962, 0.2316, 0.775], ["O", 0.773, 0.2606, 0.7164], ["O", 0.1571, 0.8343, 0.7414], ["O", 0.3724, 0.607, 0.8788], ["O", 0.8573, 0.6134, 0.743], ["Be", 0.8235, 0.5002, 0.6531], ["Be", 0.0695, 0.6344, 0.9467], ["La", 0.9577, 0.4413, 0.8273], ["O", 0.3312, 0.1375, 0.6535], ["La", 0.7256, 0.0662, 0.808], ["Be", 0.2371, 0.3923, 0.7471], ["O", 0.8358, 0.6457, 0.6547], ["Be", 0.1346, 0.9523, 0.878], ["O", 0.0054, 0.1347, 0.7061], ["Be", 0.7519, 0.2646, 0.7493], ["Be", 0.5215, 0.1696, 0.9495], ["O", 0.2882, 0.8144, 0.6979], ["Be", 0.9962, 0.5178, 0.8933], ["La", 0.6555, 0.593, 0.7285], ["O", 0.6276, 0.6502, 0.7751], ["O", 0.8633, 0.2096, 0.96], ["La", 0.6692, 0.9257, 0.7389], ["O", 0.127, 0.6397, 0.915], ["O", 0.3074, 0.6918, 0.6497], ["O", 0.3638, 0.6729, 0.9584], ["O", 0.8714, 0.3896, 0.914], ["O", 0.4082, 0.1869, 0.7788], ["O", 0.1651, 0.9781, 0.6977], ["O", 0.9914, 0.4924, 0.9623], ["Be", 0.077, 0.2529, 0.7974], ["O", 0.0527, 0.0011, 0.6492], ["O", 0.7771, 0.6387, 0.8939], ["La", 0.2862, 0.6976, 0.7417], ["O", 0.0512, 0.4186, 0.8778], ["La", 0.2261, 0.4866, 0.921], ["O", 0.6708, 0.3674, 0.6518], ["O", 0.1746, 0.12, 0.8691], ["O", 0.2642, 0.9275, 0.8677], ["O", 0.5021, 0.5318, 0.9588], ["La", 0.3126, 0.8942, 0.9251], ["La", 0.8273, 0.7742, 0.806], ["O", 0.8565, 0.3848, 0.7686], ["O", 0.6379, 0.9797, 0.6932], ["La", 0.0311, 0.9891, 0.7446], ["O", 0.6216, 0.1344, 0.7645], ["O", 0.129, 0.7803, 0.9611], ["O", 0.283, 0.8503, 0.792], ["O", 0.4974, 0.8068, 0.7794], ["O", 0.5062, 0.1762, 0.9149], ["O", 0.4907, 0.8982, 0.8966], ["La", 0.8561, 0.9615, 0.6737], ["Be", 0.3072, 0.8268, 0.6632], ["La", 0.3308, 0.3805, 0.8525], ["La", 0.0189, 0.6971, 0.6998], ["Be", 0.015, 0.4673, 0.7582], ["Be", 0.4954, 0.6607, 0.7767], ["O", 0.9639, 0.2147, 0.8207], ["O", 0.058, 0.8779, 0.7893], ["La", 0.2371, 0.1815, 0.9244], ["La", 0.6044, 0.3783, 0.8089], ["Be", 0.1331, 0.791, 0.7761], ["O", 0.4746, 0.9644, 0.6515], ["Be", 0.4214, 0.8634, 0.7997], ["O", 0.5585, 0.5387, 0.8379], ["O", 0.1011, 0.3737, 0.7725], ["O", 0.3894, 0.3901, 0.9029], ["O", 0.9819, 0.8493, 0.8615], ["O", 0.0582, 0.5288, 0.7246]]}, "definitions": "The barrier for holes is the channel's valence edge less the insulator's, and that for electrons is the insulator's conduction edge less the channel's. By our own rule, the glass's valence edge passes over one filled level for every 20 anions, which in oxides usually puts it 0.2 to 0.7 eV under the highest, and with nitrogen can put it further. Its conduction edge passes over up to as many empty levels that are spread over fewer than ten atoms.", "run_times": ["r²SCAN and HSE06 on the channel's crystal (4 atoms): 11 s on 16 vCPUs (Intel Xeon).", "melt, quench and vibrations of the glass with PET-MAD, 6 runs (108 atoms): 2,300 to 4,019 s each on 4 vCPUs (AMD EPYC).", "r²SCAN relaxation of the glass in the DFT code, 6 runs (108 atoms): 173 to 615 s each on 16 vCPUs (AMD EPYC, Intel Xeon).", "levels of the glass in the DFT code, once with HSE06 and twice with dielectric-dependent PBE0, 6 runs (108 atoms): 226 to 389 s each on 16 vCPUs (AMD EPYC, Intel Xeon).", "melt and quench of the insulator on the channel with PET-MAD, 10 runs (294 atoms): 801 to 4,355 s each on 16 vCPUs (AMD EPYC, Intel Xeon).", "r²SCAN relaxation of the stack in the DFT code, 10 runs (384 atoms): 479 to 1,226 s each on 16 vCPUs (AMD EPYC, Intel Xeon)."]}